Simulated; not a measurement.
{"step": "cyclo[C(CHCH)CHCHCHCHCH]* → cyclo[C(CHC)CHCHCHCHCH]* + H*", "face": "Ru(0001)", "about": "Part of a network of reactions for the thermal atomic layer deposition of Ru on itself. The slab was cut from the crystal at rev-vdW-DF2's lattice (a = 2.711, c = 4.276 Å), and is 6.4 Å thick, with its lowest 50% of atoms held. In rev-vdW-DF2's tests of this slab with Cl, CO and an adatom, a finer k-mesh than the energies' moved an energy of adsorption by up to 0.01 eV (0.5%), a wider cell (where the site was the same) by 0.01 eV (0.6%), and more held layers by 0.07 eV (3.3%), where the percentages are of those energies' mean size.", "method": "Plane-wave PAW DFT in our DFT code. rev-vdW-DF2 made the structures and vibrations, from starts that learned potentials proposed, and r²SCAN+rVV10, optB88-vdW and RPBE are single points on those structures. optB88-vdW is close kin to rev-vdW-DF2, so their agreement shows little, and RPBE has no dispersion, so it binds large fragments too weakly. A star marks what is adsorbed. Each fragment is alone in its cell on a clean face, where a film that grows is crowded and rough. Energies are electronic, with no zero-point energy unless they say so. The slab is Ru64, with its lowest 32 atoms held, in a cell of 1.02 nm² by 22.5 Å, with a dipole correction. Its k-mesh is 2×2 shifted for structures and 3×3 shifted for energies, which are extrapolated from a Gaussian smearing of 0.2 eV. Each energy had a search for lower electronic states. rev-vdW-DF2's also tested for a magnet, and the other methods have spin only where it found one. Wavenumbers are with the slab held still, so by the reduced mass the stretch of a bond to one of its atoms is too low, by up to about half where that atom is much the lighter. Reactants and products are each at their lowest found, and apart, from runs that aren't among those timed here. Atoms count as bonded within 1.22 times the sum of their covalent radii plus 0.1 Å, and hollows of different stacking aren't told apart.", "search": "The learned potential PET-MAD began 18 scans and 40 guesses with the bonds half made, and refined the lowest, which it also tried at 24 other places. Another learned potential climbed from 32 copies of the lowest tops. DFT tried 2 of the lowest paths, and a lower one may exist. Moves between sites and conformers are taken to be faster than the step. One calculator jumped between all these structures, which is the likely cause of any warning on its trajectory's energy.", "known_errors": ["Against 15 barriers of small molecules on Ru, Rh, Ir and NiAl, derived from measurements (three are those of functionals that match molecular beams, one of them RPBE), the mean absolute error was 0.41 eV (46% of the mean size) in rev-vdW-DF2, 0.50 (55%) in r²SCAN+rVV10, 0.35 (39%) in optB88-vdW and 0.16 (18%) in RPBE. On average rev-vdW-DF2 put the 7 from the gas 0.56 eV (77%) too low, the 5 splittings on the surface 0.29 eV (31%) too low and the 3 recombinations 0.28 eV (22%) too high. In rev-vdW-DF2, 29 differences between them of over 0.2 eV (0.87 on average) were 58% off, and 86% had the right sign. So rev-vdW-DF2 missed our pass mark (0.2 eV and 25%, with differences under 50% off and 85% right in sign). RPBE met it. Trends between faces are barely tested. No measured case had a halogen, a precursor or a large ligand, or was on Mo or a silicide.", "A random 162 steps were searched again on PET-MAD alone, about three times as hard and from another seed. In rev-vdW-DF2 its top was over 0.1 eV lower (about 14% of a typical barrier) in 24, and that much higher in 11. Only 10 of the lower ones were converged saddles that lead to the products, and those were at most 0.5 eV lower.", "As a test of the program alone, VASP made r²SCAN+rVV10 single points on the same structures for 1099 steps of smaller fragments without spin. Its barriers differed from our DFT code's by a mean 0.004 eV (0.6% of their mean size), and by at most 0.03."], "outcome": "The top is a saddle that was converged on DFT's forces, with a negative curvature along its mode. DFT relaxations from its two sides gave the structures before and after it. Those could stop at 0.05 eV/Å, so either may be a shelf and no true minimum.", "top_above_the_reactants_eV": {"rev-vdW-DF2": 0.35, "r²SCAN+rVV10": 0.35, "optB88-vdW": 0.39, "RPBE": 0.37, "range": "0.04 eV, 11% of their mean size (0.04 eV without RPBE)"}, "reaction_energy_eV": {"rev-vdW-DF2": -0.26, "r²SCAN+rVV10": -0.31, "optB88-vdW": -0.21, "RPBE": -0.23, "range": "0.10 eV, 40% of their mean size (0.10 eV without RPBE)", "signs": "agree"}, "rates": {"about": "By transition-state theory, at kT/h over the highest in free energy of the top and the two sides, with no tunnelling, diffusion or count of equivalent paths. Where two fragments meet, a constant is per site, and is to be multiplied by both coverages. The adsorbate's atoms vibrate harmonically on a rigid slab, with imaginary modes and those under 50 cm⁻¹ raised to that, which understates the entropy of what is loosely bound.", "°C": [200, 300, 400], "forward": {"rev-vdW-DF2_zero_point_change_to_the_top_eV": -0.11, "rev-vdW-DF2_prefactor_over_the_top_at_300_°C_per_s": "8.4e+12", "log10_rate_constant_per_s": {"rev-vdW-DF2": [10.4, 10.9, 11.2], "r²SCAN+rVV10": [10.4, 10.9, 11.2], "optB88-vdW": [9.9, 10.5, 10.9], "RPBE": [10.1, 10.6, 11.0], "range": [0.5, 0.4, 0.3], "range_without_RPBE": [0.5, 0.4, 0.3]}}, "backward": {"rev-vdW-DF2_zero_point_change_to_the_top_eV": -0.02, "rev-vdW-DF2_prefactor_over_the_top_at_300_°C_per_s": "1.1e+13", "log10_rate_constant_per_s": {"rev-vdW-DF2": [6.7, 7.9, 8.7], "r²SCAN+rVV10": [6.2, 7.5, 8.4], "optB88-vdW": [6.8, 7.9, 8.7], "RPBE": [6.8, 7.9, 8.7], "range": [0.6, 0.4, 0.3], "range_without_RPBE": [0.6, 0.4, 0.3]}}}, "in_rev-vdW-DF2": {"apart": {"cyclo[C(CHCH)CHCHCHCHCH]*": "C to 3 Ru; C to 1 Ru (×5)", "cyclo[C(CHC)CHCHCHCHCH]*": "C to 3 Ru; C to 1 Ru (×7)", "H*": "H to 3 Ru"}, "along_the_path": {"before": {"eV_against_the_top_on_the_structures_mesh": -0.27, "parting_C1–H2_Å": 1.16, "bonded": "C to 3 Ru; H to 1 Ru; C to 1 Ru (×6)"}, "top": {"eV_against_the_top_on_the_structures_mesh": 0.0, "parting_C1–H2_Å": 1.58, "bonded": "C to 3 Ru; H to 1 Ru; C to 1 Ru (×7)"}, "after": {"eV_against_the_top_on_the_structures_mesh": -0.56, "parting_C1–H2_Å": 3.16, "bonded": "C to 3 Ru; H to 3 Ru; C to 1 Ru (×7)"}}, "at_the_top": {"bonds_to_the_slab_Å": {"C1–Ru(s)": [2.02, 2.05, 2.1], "H2–Ru(s)": [1.68], "C3–Ru(s)": [2.17], "C5–Ru(s)": [2.52], "C6–Ru(s)": [2.21], "C8–Ru(s)": [2.33], "C10–Ru(s)": [2.21], "C12–Ru(s)": [2.51], "C14–Ru(s)": [2.15]}, "own_bonds_Å": {"C1–C3": 1.44, "C3–C5": 1.46, "C5–C6": 1.46, "C6–C8": 1.43, "C8–C10": 1.46, "C10–C12": 1.44, "C5–C14": 1.45, "C12–C14": 1.44}, "bader_charge_e": -0.84, "bader_charges_e": {"C1": -0.44, "C3": -0.1, "C5": -0.05, "C6": -0.11, "C8": -0.1, "C10": -0.1, "C12": -0.1, "C14": -0.11}, "work_function_eV": {"clean": 5.3, "with_it": 4.23}, "d_band_centre_of_the_bonded_atoms_when_clean_eV": -1.46, "largest_move_of_a_slab_atom_Å": 0.13, "wavenumbers_cm-1": "804i 84 122 184 255 286 349 397 449 463 469 477 508 552 565 606 637 732 760 766 775 815 852 870 911 963 974 1103 1106 1141 1147 1239 1298 1330 1346 1377 1395 1430 1790 3000 3029 3034 3054 3060 3062", "structure_Å": "C1 0.00 0.00 1.35; H2 0.00 1.52 1.79; C3 1.03 -0.63 2.14; H4 1.74 -0.03 2.72; C5 1.19 -2.08 2.14; C6 2.53 -2.65 2.25; H7 3.33 -2.00 2.61; C8 2.72 -4.06 2.22; H9 3.68 -4.46 2.55; C10 1.58 -4.98 2.19; H11 1.70 -5.96 2.65; C12 0.27 -4.40 2.15; H13 -0.58 -5.04 2.42; C14 0.05 -2.98 2.16; H15 -0.90 -2.59 2.53; Ru(s) -1.37 -0.77 0.08; Ru(s) 1.45 -0.74 0.01; Ru(s) 0.05 1.63 0.11; Ru(s) 2.83 -3.09 0.10; Ru(s) 1.41 -5.45 0.04; Ru(s) 0.01 -3.11 0.02"}}, "run_times": ["a search for a fragment's poses with the learned potential PET-MAD (79 atoms): 548 s on 16 vCPUs (AMD EPYC).", "a search for a step's saddles with the learned potential PET-MAD (79 atoms): 603 s on 16 vCPUs (AMD EPYC).", "rev-vdW-DF2 search for a saddle and its ends in our DFT code, with the learned potential PET-MAD choosing the steps (79 atoms): 450 s on 16 vCPUs (AMD EPYC).", "rev-vdW-DF2 relaxation of a slab in our DFT code (64 atoms): 29 s on 16 vCPUs (AMD EPYC).", "rev-vdW-DF2 single point on a slab in our DFT code, with a search for lower electronic states, 3 runs (64 to 79 atoms): 16 to 310 s each on 16 vCPUs (AMD EPYC).", "r²SCAN+rVV10 single point on a slab in our DFT code, with a search for lower electronic states, 2 runs (64 to 79 atoms): 130 to 150 s each on 16 vCPUs (AMD EPYC).", "optB88-vdW single point on a slab in our DFT code, with a search for lower electronic states, 2 runs (64 to 79 atoms): 32 to 42 s each on 16 vCPUs (AMD EPYC).", "RPBE single point on a slab in our DFT code, with a search for lower electronic states, 2 runs (64 to 79 atoms): 24 to 46 s each on 16 vCPUs (AMD EPYC).", "searches for saddles and their ends with a learned potential, and not DFT (79 atoms): 13 s on one shared H100.", "rev-vdW-DF2 force constants of an adsorbate by finite differences in our DFT code, 3 runs (79 atoms): 334 to 390 s each on 16 vCPUs (AMD EPYC)."]}